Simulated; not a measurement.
{"formula": "Ca2MgPt4Al3", "space_group": "P-4m2", "property": "relaxed structure and formation energy", "method": {"name": "r²SCAN", "program": "our DFT code", "known_error": "On alloys and other crystals with few anions or none in our tests, it missed measured formation enthalpies by 0.05 eV per atom and volumes by 1.5% on average. Its competing phases and elements may have used any of our builds. Put on one zero, their energies agreed within 0.13 meV per atom in nine of ten, but about one magnetic run in fifty ended in another state."}, "notes": ["A learned potential took the relaxation's first steps, and DFT finished it. No distortion of lower symmetry was looked for, except any that an order of spins or orbitals brings, so the crystal may be unstable against one.", "The values with spin–orbit coupling rest on a further run, with no atom moved. All the others leave it out. In our tests on six compounds, our DFT code and VASP differed by 0.01 eV per atom on average in the coupling's effect on the formation energy.", "The hull is built from a list of measured and predicted phases of these elements, in the same method. Most of those were relaxed by a learned potential and then loosely by DFT, which in a few left the potential's cell as it was.", "In our tests the cohesive energies of 22 transition metals missed by 0.4 eV per atom on average, and a compound carries its elements' errors in proportion.", "The states at the Fermi level are averaged over about 0.1 eV.", "A label such as Pt1 counts that element's sites, in the structure's order.", "The formation energy is relative to fcc Ca, hcp Mg, fcc Pt and fcc Al.", "Our list of phases has no other structure of this formula, so none was compared."], "structure": {"cell": {"a": 4.17, "c": 10.843}, "sites": [["Ca", "2g", 0, 0.5, 0.2528], ["Mg", "1a", 0, 0, 0], ["Pt", "1c", 0.5, 0.5, 0.5], ["Pt", "1d", 0, 0, 0.5], ["Pt", "2g", 0, 0.5, 0.8564], ["Al", "1b", 0.5, 0.5, 0], ["Al", "2g", 0, 0.5, 0.6275]], "relaxed_in": "r²SCAN", "before_relaxation": {"source": "a calculated one from the Alexandria database", "space_group": "P-4m2", "cell": {"a": 4.334, "c": 10.357}, "sites": [["Ca", "2g", 0, 0.5, 0.2599], ["Mg", "1a", 0, 0, 0], ["Pt", "1c", 0.5, 0.5, 0.5], ["Pt", "1d", 0, 0, 0.5], ["Pt", "2g", 0, 0.5, 0.8599], ["Al", "1b", 0.5, 0.5, 0], ["Al", "2g", 0, 0.5, 0.6217]]}}, "values": {"formation_energy_eV_per_atom": -1.042, "energy_above_hull_meV_per_atom": 16, "cohesive_energy_eV_per_atom": 4.98, "band_gap_eV": 0.0, "states_at_fermi_level_per_eV_per_atom": 0.39, "unenhanced_sommerfeld_coefficient_mJ_per_K2_per_mol_of_atoms": 0.92, "density_g_per_cm3": 8.51, "volume_Å3_per_atom": 18.85, "magnetic_order": "none", "formation_energy_with_spin_orbit_eV_per_atom": -1.018, "band_gap_with_spin_orbit_eV": 0.0, "states_at_fermi_level_with_spin_orbit_per_eV_per_atom": 0.37, "dimensions_of_bonding": 3, "is_polar": false, "nearest_neighbours_Å": {"Pt–Al": 2.48, "Mg–Pt": 2.6, "Ca–Pt": 3.18}, "neighbours": {"Ca": "8 Pt (4 at 3.18 and 4 at 3.40 Å), 6 Al (4 at 3.22 and 2 at 3.44 Å) and 2 Mg at 3.44 Å", "Mg": "4 Pt at 2.60 Å, 4 Al at 2.95 Å and 4 Ca at 3.44 Å [distorted cuboctahedron]", "Pt1 and Pt2": "4 Al at 2.50 Å, 4 Pt at 2.95 Å and 4 Ca at 3.40 Å [distorted cuboctahedron]", "Pt3": "3 Al (1 at 2.48 and 2 at 2.60 Å), 2 Mg at 2.60 Å and 4 Ca at 3.18 Å", "Al1": "4 Pt at 2.60 Å, 4 Mg at 2.95 Å and 4 Ca at 3.44 Å [distorted cuboctahedron]", "Al2": "5 Pt (1 at 2.48 and 4 at 2.50 Å) and 4 Ca at 3.22 Å"}, "lowest_mixture_of_other_formulas": [{"formula": "CaPt2Al2", "space_group": "I4/mmm", "share_of_atoms": 0.429, "formation_energy_eV_per_atom": -1.108, "structure_is_from": "OQMD"}, {"formula": "Ca2Pt2Al", "space_group": "C2/c", "share_of_atoms": 0.286, "formation_energy_eV_per_atom": -1.086, "structure_is_from": "the Materials Project"}, {"formula": "Mg2Pt3Al2", "space_group": "R-3m", "share_of_atoms": 0.2, "formation_energy_eV_per_atom": -0.999, "structure_is_from": "Alexandria"}, {"formula": "Mg3Pt2Al", "space_group": "Fd-3m", "share_of_atoms": 0.086, "formation_energy_eV_per_atom": -0.853}], "energy_above_that_mixture_meV_per_atom": 16}, "notes_on_the_results": {"notes": ["No lower state came from starting with parallel spins. The first, coarse run had moments, which died in the relaxation."]}, "run_times": {"relaxation_and_ground_state": ["The learned potential PET-MAD, first guess at the structure, which DFT may not use (10 atoms): 18 s on 4 vCPUs (Intel Xeon).", "Our DFT code, r²SCAN single point, 5 runs (10 atoms): from 16 s (196 k-points, light settings) to 36 s (432 k-points) on 4 vCPUs (Intel Xeon), summing to 2.1 min.", "Our DFT code, r²SCAN relaxation, 2 runs (10 atoms, 196 k-points, spin-polarised, 9 steps): 14 to 41 s each on 16 vCPUs.", "Our DFT code, r²SCAN single point with band energies (10 atoms, 256 k-points, bands at 115 k-points): 17 s on 16 vCPUs (Intel Xeon).", "Our DFT code, r²SCAN single point with density of states (10 atoms, 147 k-points, 1,176-point k-mesh for the density of states): 31 s on 4 vCPUs (Intel Xeon).", "Our DFT code, r²SCAN+SOC single point with density of states (10 atoms, 147 k-points, 1,176-point k-mesh for the density of states): 68 s on 16 vCPUs (Intel Xeon).", "Together these used 49 vCPU-minutes."]}}